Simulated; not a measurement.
{"formula": "Sc4Ga5Si2", "space_group": "P2/m", "property": "optical response and colour of a metal", "method": {"name": "r²SCAN", "program": "dft", "known_error": "In our tests on 21 metals, its reflectance near 633 nm missed the measured one by 4 percentage points in the median, but by 19 to 28 in copper, TiN and AuAl₂, and in an earlier test by 38 in VN."}, "notes": ["The spectrum is that of independent particles, without local fields or spin–orbit coupling. The free electrons' damping isn't calculated, but taken as 0.1 eV. The transitions between bands are smeared by 0.1 eV, and their lifetimes, which would smooth peaks and dips, are left out.", "A reflectance is a flat surface's at normal incidence, and the colour is that of its mirror reflection in daylight. They and ε are means over polarisations. The film is free-standing and has that mean ε, and the sunlight is AM1.5G. The sphere is far smaller than the wavelength, and a value for a range is a mean over photon energy.", "The lowest plasmon is taken as the first energy at which ε₁ rises through zero with an ε₂ under 2, or under 5 if that zero is sharp. The strongest peak of energy loss can lie far higher. Over 8 eV ε₁ often grazes zero, so the plasmon can be many eV wide, and another zero could have counted. Its energy hasn't been tested against measurement."], "structure": {"cell": {"a": 6.627, "b": 3.909, "c": 7.74, "beta": 92.57}, "sites": [["Sc", "2m", 0.2617, 0, 0.5948], ["Sc", "2m", 0.2844, 0, 0.1353], ["Ga", "1b", 0, 0.5, 0], ["Ga", "2n", 0.0456, 0.5, 0.3384], ["Ga", "2n", 0.3637, 0.5, 0.8744], ["Si", "2n", 0.4163, 0.5, 0.3673]], "relaxed_in": "r²SCAN", "starting_structure": "a calculated one from the Alexandria database"}, "values": {"unscreened_plasma_energy_of_free_electrons_eV": 3.75, "least_unscreened_plasma_energy_over_polarisations_eV": 3.28, "polarisation_of_plasmon_and_onset": "in the direction in which the crystal conducts best", "lowest_plasmon_eV": 14.77, "interband_onset_eV": null, "reflectance_percent": {"450 nm": 55, "550 nm": 52, "633 nm": 53, "650 nm": 53}, "permittivity_at_633_nm": {"ε1": 2.1, "ε2": 21}, "interband_ε2": {"0.5 eV": 71, "0.75 eV": 45, "1 eV": 37, "1.25 eV": 26, "1.5 eV": 22, "2 eV": 21, "3 eV": 15, "5 eV": 10}, "colour_CIELAB": {"L*": 78, "a*": 1, "b*": -1, "C*": 2}, "sunlight_absorbed_by_an_opaque_piece_percent": 42, "daylight_through_a_10_nm_film_percent": 22, "width_of_hyperbolic_range_eV": 0.0, "absorption_of_a_small_sphere_in_water_um2_per_um3": {"400 to 700 nm": 13, "700 to 1350 nm": 5.8}, "mean_interband_ε2_from_800_to_2500_nm": 37}, "ground_state": {"method": "r²SCAN", "program": "dft", "energy_above_hull_meV_per_atom": 70, "magnetic_order": "none"}, "notes_on_the_results": {"notes": ["The free electrons' plasma energy is 3.75 eV (4.2 at 17° from a, 3.7 at 14° from c and 3.3 along b). The plasmon is given for light polarised in the direction in which the crystal conducts best. That polarisation's ε₁ first rises through zero at 1.55 eV, but with an ε₂ of 22 that is too damped to count as a plasmon. The lowest zero that is sharp, or has little loss, is the plasmon at 14.77 eV.", "For light polarised in the direction in which the crystal conducts best, the ε₂ of the transitions between bands is already over 1 at 0.3 eV, the lowest energy that is looked at, so no onset is given. A clear window, in which it stays under 1 just above the plasmon, is looked for only where the plasmon lies under 5 eV.", "At 633 nm, by axis, ε is −3.5 + 22i at 6° from c, 4.7 + 24i nearly perpendicular to the bc plane and 5.1 + 17i along b. Depending on the polarisation, the reflectance runs from 47 to 58%, a contrast of 11 points.", "The absorption of a small sphere of it in water has no strong, clear peak between 0.5 and 5 eV, but rises to 53 μm² per μm³ by 5 eV. The sphere's plasmon needs ε₁ near −3.5 and a small ε₂.", "From 1.29 eV to 3.10 eV, ε₁ is negative for one polarisation and positive for another, and that is the widest of several such stretches. But to count as hyperbolic it has to be larger in size than ε₂ in both, and no such range is 0.05 eV wide. Within that stretch it comes nearest at 1.68 eV, where ε is −6.6 + 26i along c and 7.8 + 17i along b."]}, "run_times": {"this_property": ["r²SCAN single point with independent-particle optics (11 atoms, 320 k-points, 160-point k-mesh for the optics, 139 bands, k·p interpolation between the k-points): 38 s on 16 vCPUs (AMD EPYC)."]}}